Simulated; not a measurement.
{"material": "amorphous Si₀.₇Ge₀.₃O₂ on Si", "family": "amorphous insulators on silicon, germanium and other cubic channels", "design": {"channel": "Si", "host": "Si", "guest": "Ge", "share": 0.3, "nitrogen": 0}, "what": "one periodic stack of amorphous Si₀.₇Ge₀.₃O₂ and Si(001), with two interfaces", "formula": "Ge13O102Si118", "method": "A stack is periodic, with two abrupt interfaces on Si(001), and has no native oxide, interlayer, hydrogen or fixed charge. The insulator has just enough extra anions to take the electrons of the faces' cut bonds. The insulator was melted and quenched between the faces by the learned potential PET-MAD, with every mass set to 25 u, under restraints that keep the channel whole, its back bonds free of anions, the anions apart and the film unpolarised. Then r²SCAN relaxed it for up to about eight steps at one k-point, with the channel's inner planes held, and lined up the two sides by the potentials at their atoms. The insulator's edges are medians over 6 cells of the glass alone, which PET-MAD quenched and r²SCAN relaxed. They are from PBE0 with 1/ε∞ of exact exchange, in one snapshot of PET-MAD's zero-point and 300 K vibrations. The channel's edges are HSE06's at r²SCAN's lattice, with the valence edge raised as spin–orbit coupling raises r²SCAN's. The code is our DFT code, but for the channel's lattice and spin–orbit shift and the glass's ε∞, which are VASP's.", "check_against_measurements": {"summary": "This method failed its check, against internal photoemission from one group on 12 channels and photoemission from seven groups on silicon. Between channels, a change in the insulator's conduction edge over the channel's valence edge was 0.68 eV off (root mean square), where 0.5 was allowed and predicting no change gives 0.70. A change of insulator was 0.69 eV off for electrons, against 0.64, and 0.87 for holes, against 0.92. Without silica, both were about twice as far off as predicting no change. Against internal photoemission, the conduction edges of insulators other than silica lay 0.5 eV too low on silicon, on average, and 0.5 eV too high on germanium. Barriers for holes were 0.7 eV too high on average, and Al₂O₃'s and HfO₂'s on silicon 0.9 to 2.3 eV too high. Nine of the alloy channels weren't compared, SiGe among them. The channel's gap, which the barrier for electrons subtracts, is unchecked, as are the density, the permittivity and the bonds.", "properties": {}}, "caveats": ["The potential feels no long-range field, and it sets where the ions near the interface end up, and so the interface's dipole. Melting eight pairs again in r²SCAN moved their mean barriers by up to 0.7 eV, and the standard errors leave that out.", "A stack has a gap if r²SCAN gives it over 0.3 eV at its one k-point. The others are averaged in, and the mean is unsound if they are the majority.", "By our own rule, a cell is partly crystallised if its cations' strongest Bragg peak is over half a perfect crystal's. Glassy ones have 0.15 to 0.4 of it, and some lie between.", "The hybrid's gaps of these glasses can miss those of real films by about 2 eV either way. Silica's is 9.9 eV against a measured 8.9 (Afanas'ev and Stesmans, 2000)."], "against_photoemission": "This very pair wasn't compared. In the check's SiO₂ on Si, the insulator's conduction edge over the channel's valence edge is 0.11 eV below the median of 3 series of measurements (whose values span 0.2 eV), and the barrier for holes is 1.13 eV above the median of 5 series of measurements (whose values span 0.5 eV). This design may miss by another amount.", "this_stack": {"electron_barrier_ev": 1.418, "hole_barrier_ev": 5.62, "r2scan_gap_at_one_k_point_ev": 0.323}, "mean_of_all_stacks": {"electron_barrier_ev": 2.339, "hole_barrier_ev": 4.699, "percent_with_a_gap": 60.0}, "partly_crystallised": false, "strongest_bragg_peak_of_the_cations": 0.235, "mean_atom_of_the_channel_faces": {"bonds_to_insulator_anions": 2.188, "bonds_to_insulator_cations": 0.0, "bonds_along_the_face": 0.0, "share_with_under_four_bonds": 0.0}, "largest_force_left_ev_angstrom": 0.131, "quench_ps": 13.8, "structure_from_learned_potential": {"lattice_angstrom": [[10.88, 0.0, 0.0], [0.0, 10.88, 0.0], [0.0, 0.0, 32.449]], "sites_fractional": [["Si", 0.9767, 0.9798, 0.4095], ["Si", 0.2715, 0.2763, 0.4201], ["Si", 0.9884, 0.4812, 0.4165], ["Si", 0.3153, 0.7548, 0.4336], ["Si", 0.4777, 0.988, 0.4181], ["Si", 0.7789, 0.2801, 0.4195], ["Si", 0.4919, 0.4691, 0.4253], ["Si", 0.8151, 0.7668, 0.4359], ["Si", 0.1319, 0.3778, 0.3763], ["Si", 0.3744, 0.1316, 0.3777], ["Si", 0.098, 0.8836, 0.3626], ["Si", 0.3907, 0.6225, 0.3823], ["Si", 0.6261, 0.3718, 0.3792], ["Si", 0.8745, 0.135, 0.3755], ["Si", 0.6313, 0.8732, 0.3816], ["Si", 0.8685, 0.628, 0.3803], ["Si", 0.0053, 0.2532, 0.3345], ["Si", 0.2525, 0.0036, 0.3348], ["Si", 0.9892, 0.7344, 0.3324], ["Si", 0.2559, 0.5081, 0.3371], ["Si", 0.5021, 0.2499, 0.3355], ["Si", 0.746, 0.0014, 0.3367], ["Si", 0.5066, 0.7531, 0.3377], ["Si", 0.7462, 0.5019, 0.3369], ["Si", 0.125, 0.125, 0.2934], ["Si", 0.375, 0.375, 0.2934], ["Si", 0.125, 0.625, 0.2934], ["Si", 0.375, 0.875, 0.2934], ["Si", 0.625, 0.125, 0.2934], ["Si", 0.875, 0.375, 0.2934], ["Si", 0.625, 0.625, 0.2934], ["Si", 0.875, 0.875, 0.2934], ["Si", 0.0, 0.0, 0.2515], ["Si", 0.25, 0.25, 0.2515], ["Si", 0.0, 0.5, 0.2515], ["Si", 0.25, 0.75, 0.2515], ["Si", 0.5, 0.0, 0.2515], ["Si", 0.75, 0.25, 0.2515], ["Si", 0.5, 0.5, 0.2515], ["Si", 0.75, 0.75, 0.2515], ["Si", 0.125, 0.375, 0.2095], ["Si", 0.375, 0.125, 0.2095], ["Si", 0.125, 0.875, 0.2095], ["Si", 0.375, 0.625, 0.2095], ["Si", 0.625, 0.375, 0.2095], ["Si", 0.875, 0.125, 0.2095], ["Si", 0.625, 0.875, 0.2095], ["Si", 0.875, 0.625, 0.2095], ["Si", 0.0, 0.25, 0.1676], ["Si", 0.25, 0.0, 0.1676], ["Si", 0.0, 0.75, 0.1676], ["Si", 0.25, 0.5, 0.1676], ["Si", 0.5, 0.25, 0.1676], ["Si", 0.75, 0.0, 0.1676], ["Si", 0.5, 0.75, 0.1676], ["Si", 0.75, 0.5, 0.1676], ["Si", 0.125, 0.125, 0.1257], ["Si", 0.375, 0.375, 0.1257], ["Si", 0.125, 0.625, 0.1257], ["Si", 0.375, 0.875, 0.1257], ["Si", 0.625, 0.125, 0.1257], ["Si", 0.875, 0.375, 0.1257], ["Si", 0.625, 0.625, 0.1257], ["Si", 0.875, 0.875, 0.1257], ["Si", 0.0029, 0.9983, 0.0824], ["Si", 0.2484, 0.249, 0.0822], ["Si", 0.004, 0.4962, 0.084], ["Si", 0.2498, 0.7483, 0.0834], ["Si", 0.4989, 0.0056, 0.0843], ["Si", 0.7492, 0.2486, 0.081], ["Si", 0.5024, 0.497, 0.0831], ["Si", 0.7521, 0.7508, 0.0833], ["Si", 0.1275, 0.3754, 0.0394], ["Si", 0.3778, 0.1289, 0.0399], ["Si", 0.1271, 0.8734, 0.0397], ["Si", 0.3696, 0.6144, 0.0426], ["Si", 0.6198, 0.3736, 0.0374], ["Si", 0.8816, 0.1223, 0.0397], ["Si", 0.6284, 0.8844, 0.0441], ["Si", 0.8804, 0.6227, 0.0432], ["Si", 0.9823, 0.2706, 0.9974], ["Si", 0.2831, 0.9733, 0.0007], ["Si", 0.0323, 0.7138, 0.0011], ["Si", 0.2488, 0.4969, 0.9934], ["Si", 0.465, 0.2793, 0.9938], ["Si", 0.7496, 0.0049, 0.9978], ["Si", 0.4852, 0.7637, 0.0097], ["Si", 0.7755, 0.4807, 0.0015], ["Si", 0.5523, 0.0322, 0.5095], ["O", 0.8689, 0.1816, 0.5463], ["O", 0.5135, 0.8193, 0.6095], ["O", 0.4257, 0.1512, 0.7141], ["O", 0.3384, 0.4323, 0.663], ["O", 0.9149, 0.209, 0.8805], ["O", 0.3404, 0.6581, 0.8577], ["Si", 0.4611, 0.2291, 0.7553], ["O", 0.1883, 0.7707, 0.8151], ["Si", 0.0922, 0.113, 0.4726], ["O", 0.8813, 0.3853, 0.4315], ["O", 0.0507, 0.1229, 0.6023], ["O", 0.8774, 0.6965, 0.5932], ["O", 0.1171, 0.7118, 0.5156], ["Si", 0.538, 0.7099, 0.9215], ["Si", 0.0891, 0.6896, 0.7042], ["Ge", 0.455, 0.9331, 0.8788], ["O", 0.7711, 0.5611, 0.5312], ["O", 0.554, 0.7005, 0.9703], ["O", 0.9888, 0.8825, 0.6342], ["Si", 0.1025, 0.4884, 0.7642], ["O", 0.5008, 0.2231, 0.9478], ["O", 0.5126, 0.1359, 0.6347], ["O", 0.6094, 0.7061, 0.7549], ["O", 0.5888, 0.2982, 0.7458], ["O", 0.393, 0.3223, 0.5919], ["O", 0.0351, 0.2339, 0.9519], ["O", 0.2273, 0.4949, 0.9419], ["Si", 0.3988, 0.1115, 0.667], ["O", 0.4498, 0.8742, 0.8277], ["O", 0.3622, 0.8087, 0.7498], ["O", 0.1315, 0.1198, 0.8855], ["Ge", 0.8336, 0.3995, 0.7826], ["O", 0.4619, 0.1417, 0.7961], ["Ge", 0.0302, 0.172, 0.5525], ["O", 0.0534, 0.6209, 0.747], ["O", 0.4, 0.4278, 0.8445], ["O", 0.43, 0.8098, 0.9118], ["Ge", 0.6531, 0.612, 0.4988], ["Si", 0.6981, 0.2771, 0.7133], ["O", 0.8185, 0.3391, 0.733], ["O", 0.1583, 0.3725, 0.6137], ["O", 0.982, 0.7463, 0.9543], ["O", 0.1913, 0.8433, 0.8909], ["O", 0.0974, 0.3118, 0.5386], ["O", 0.5115, 0.5736, 0.9028], ["O", 0.4853, 0.9034, 0.5221], ["O", 0.3479, 0.0535, 0.8728], ["O", 0.6603, 0.2894, 0.5887], ["Si", 0.7422, 0.3516, 0.6254], ["Si", 0.6072, 0.1392, 0.9264], ["O", 0.7911, 0.4101, 0.8918], ["O", 0.4795, 0.7363, 0.6796], ["O", 0.5705, 0.0099, 0.9049], ["Si", 0.1138, 0.4954, 0.9104], ["O", 0.2215, 0.6397, 0.6877], ["O", 0.9316, 0.7303, 0.4664], ["O", 0.6194, 0.9314, 0.6738], ["O", 0.3779, 0.3731, 0.4376], ["O", 0.8388, 0.9202, 0.7046], ["Ge", 0.4978, 0.6572, 0.6047], ["O", 0.2845, 0.1938, 0.6505], ["Ge", 0.8066, 0.1447, 0.4983], ["O", 0.9734, 0.4893, 0.5717], ["O", 0.8558, 0.9122, 0.43], ["O", 0.3636, 0.3852, 0.9891], ["Si", 0.2858, 0.5102, 0.7017], ["O", 0.7548, 0.5467, 0.9563], ["Si", 0.191, 0.6736, 0.5563], ["Si", 0.2927, 0.33, 0.6298], ["Ge", 0.1608, 0.9869, 0.9137], ["Ge", 0.322, 0.1157, 0.8233], ["Ge", 0.9354, 0.146, 0.6387], ["O", 0.5095, 0.0561, 0.4623], ["O", 0.3285, 0.7372, 0.5569], ["O", 0.8806, 0.2958, 0.6314], ["Ge", 0.9895, 0.9332, 0.6862], ["O", 0.7136, 0.1304, 0.7084], ["O", 0.1434, 0.6182, 0.9976], ["O", 0.094, 0.9987, 0.4414], ["O", 0.6975, 0.732, 0.4664], ["O", 0.9464, 0.1535, 0.4698], ["O", 0.7774, 0.2986, 0.8198], ["Ge", 0.4653, 0.6984, 0.7322], ["O", 0.7424, 0.7564, 0.823], ["O", 0.2424, 0.253, 0.8261], ["O", 0.7648, 0.5427, 0.7852], ["O", 0.1664, 0.7464, 0.4384], ["O", 0.1916, 0.2147, 0.458], ["O", 0.3816, 0.9626, 0.6636], ["O", 0.982, 0.5036, 0.9335], ["Ge", 0.5173, 0.2187, 0.5885], ["Si", 0.4317, 0.767, 0.5214], ["Si", 0.069, 0.6806, 0.4698], ["O", 0.1202, 0.7149, 0.5972], ["O", 0.9925, 0.4126, 0.785], ["O", 0.0614, 0.5357, 0.4575], ["Si", 0.7783, 0.7562, 0.8715], ["O", 0.8649, 0.363, 0.9911], ["O", 0.2085, 0.5261, 0.555], ["Si", 0.206, 0.7196, 0.8621], ["O", 0.7586, 0.4935, 0.6102], ["O", 0.386, 0.8663, 0.9943], ["O", 0.7035, 0.0246, 0.5097], ["O", 0.2594, 0.0233, 0.9539], ["Si", 0.8439, 0.5237, 0.917], ["O", 0.2458, 0.0069, 0.793], ["O", 0.3675, 0.3391, 0.7663], ["O", 0.721, 0.235, 0.4643], ["O", 0.5556, 0.5973, 0.8238], ["O", 0.6547, 0.7681, 0.8983], ["O", 0.0191, 0.9771, 0.9391], ["O", 0.5445, 0.6733, 0.5351], ["O", 0.8096, 0.8992, 0.9686], ["O", 0.1112, 0.0714, 0.5202], ["Si", 0.7412, 0.0101, 0.6811], ["O", 0.8444, 0.6294, 0.8827], ["Si", 0.8435, 0.5604, 0.5756], ["O", 0.2076, 0.489, 0.8], ["Si", 0.4516, 0.5616, 0.8572], ["O", 0.0905, 0.8383, 0.7128], ["Si", 0.9929, 0.7387, 0.6222], ["O", 0.4016, 0.5516, 0.7307], ["O", 0.3772, 0.7187, 0.4782], ["O", 0.1757, 0.4324, 0.7239], ["Si", 0.4969, 0.869, 0.6569], ["O", 0.0146, 0.0932, 0.6831], ["O", 0.5712, 0.509, 0.4676], ["O", 0.6701, 0.3424, 0.669], ["Ge", 0.3119, 0.8604, 0.7973], ["Si", 0.0471, 0.2331, 0.9017], ["O", 0.118, 0.6107, 0.8781], ["Si", 0.7896, 0.2802, 0.8695], ["O", 0.694, 0.1066, 0.9657], ["Si", 0.9187, 0.8702, 0.9365], ["O", 0.3598, 0.8945, 0.426], ["O", 0.8706, 0.8615, 0.8889], ["O", 0.5069, 0.1367, 0.5423], ["O", 0.6731, 0.21, 0.8888], ["Si", 0.3044, 0.3797, 0.8097], ["O", 0.1068, 0.3631, 0.8868], ["O", 0.9935, 0.6641, 0.6659], ["Si", 0.6691, 0.6499, 0.797], ["Si", 0.1076, 0.4258, 0.5702], ["O", 0.7991, 0.0579, 0.6373]]}, "structure_after_r2scan": {"lattice_angstrom": [[10.88, 0.0, 0.0], [0.0, 10.88, 0.0], [0.0, 0.0, 32.449]], "sites_fractional": [["Si", 0.9755, 0.9806, 0.41], ["Si", 0.2674, 0.2774, 0.42], ["Si", 0.9843, 0.4809, 0.4164], ["Si", 0.3055, 0.7547, 0.4321], ["Si", 0.471, 0.9883, 0.4175], ["Si", 0.7755, 0.2815, 0.4188], ["Si", 0.4854, 0.4704, 0.4249], ["Si", 0.7981, 0.773, 0.4323], ["Si", 0.1286, 0.3784, 0.3767], ["Si", 0.371, 0.1339, 0.3777], ["Si", 0.0974, 0.8837, 0.3629], ["Si", 0.3855, 0.6235, 0.3815], ["Si", 0.6228, 0.3747, 0.3788], ["Si", 0.8734, 0.1358, 0.3753], ["Si", 0.6319, 0.8728, 0.3845], ["Si", 0.8671, 0.628, 0.3806], ["Si", 0.0049, 0.2529, 0.3345], ["Si", 0.2528, 0.0032, 0.335], ["Si", 0.9891, 0.733, 0.3328], ["Si", 0.2538, 0.5061, 0.3367], ["Si", 0.5009, 0.2501, 0.3352], ["Si", 0.7449, 0.9998, 0.3371], ["Si", 0.5072, 0.754, 0.3383], ["Si", 0.747, 0.5021, 0.3365], ["Si", 0.125, 0.125, 0.2934], ["Si", 0.375, 0.375, 0.2934], ["Si", 0.125, 0.625, 0.2934], ["Si", 0.375, 0.875, 0.2934], ["Si", 0.625, 0.125, 0.2934], ["Si", 0.875, 0.375, 0.2934], ["Si", 0.625, 0.625, 0.2934], ["Si", 0.875, 0.875, 0.2934], ["Si", 0.0, 0.0, 0.2515], ["Si", 0.25, 0.25, 0.2515], ["Si", 0.0, 0.5, 0.2515], ["Si", 0.25, 0.75, 0.2515], ["Si", 0.5, 0.0, 0.2515], ["Si", 0.75, 0.25, 0.2515], ["Si", 0.5, 0.5, 0.2515], ["Si", 0.75, 0.75, 0.2515], ["Si", 0.125, 0.375, 0.2095], ["Si", 0.375, 0.125, 0.2095], ["Si", 0.125, 0.875, 0.2095], ["Si", 0.375, 0.625, 0.2095], ["Si", 0.625, 0.375, 0.2095], ["Si", 0.875, 0.125, 0.2095], ["Si", 0.625, 0.875, 0.2095], ["Si", 0.875, 0.625, 0.2095], ["Si", 0.0, 0.25, 0.1676], ["Si", 0.25, 0.0, 0.1676], ["Si", 0.0, 0.75, 0.1676], ["Si", 0.25, 0.5, 0.1676], ["Si", 0.5, 0.25, 0.1676], ["Si", 0.75, 0.0, 0.1676], ["Si", 0.5, 0.75, 0.1676], ["Si", 0.75, 0.5, 0.1676], ["Si", 0.125, 0.125, 0.1257], ["Si", 0.375, 0.375, 0.1257], ["Si", 0.125, 0.625, 0.1257], ["Si", 0.375, 0.875, 0.1257], ["Si", 0.625, 0.125, 0.1257], ["Si", 0.875, 0.375, 0.1257], ["Si", 0.625, 0.625, 0.1257], ["Si", 0.875, 0.875, 0.1257], ["Si", 0.0015, 0.9987, 0.0832], ["Si", 0.2473, 0.2493, 0.0826], ["Si", 0.0034, 0.4962, 0.0846], ["Si", 0.249, 0.7479, 0.084], ["Si", 0.4976, 0.0061, 0.0844], ["Si", 0.7482, 0.2474, 0.0815], ["Si", 0.5008, 0.4976, 0.0836], ["Si", 0.7508, 0.7518, 0.0841], ["Si", 0.1238, 0.3732, 0.0397], ["Si", 0.3744, 0.1284, 0.0399], ["Si", 0.1231, 0.872, 0.041], ["Si", 0.3662, 0.6125, 0.0432], ["Si", 0.6157, 0.3709, 0.0387], ["Si", 0.8778, 0.1184, 0.04], ["Si", 0.6241, 0.8813, 0.0445], ["Si", 0.8773, 0.6227, 0.0445], ["Si", 0.976, 0.2691, 0.9994], ["Si", 0.2778, 0.9706, 0.0026], ["Si", 0.0291, 0.712, 0.003], ["Si", 0.2439, 0.4946, 0.9947], ["Si", 0.4613, 0.2799, 0.9951], ["Si", 0.7446, 0.9998, 0.9991], ["Si", 0.4795, 0.7624, 0.0109], ["Si", 0.7707, 0.4797, 0.005], ["Si", 0.5426, 0.0329, 0.509], ["O", 0.8581, 0.1795, 0.5459], ["O", 0.4943, 0.8128, 0.6101], ["O", 0.4106, 0.146, 0.7143], ["O", 0.3255, 0.4268, 0.6648], ["O", 0.9075, 0.2035, 0.8806], ["O", 0.3246, 0.652, 0.8579], ["Si", 0.4446, 0.2235, 0.7558], ["O", 0.1725, 0.7665, 0.8166], ["Si", 0.0888, 0.1159, 0.4731], ["O", 0.8766, 0.3862, 0.4324], ["O", 0.0355, 0.1215, 0.6021], ["O", 0.864, 0.6946, 0.5935], ["O", 0.1013, 0.7133, 0.5148], ["Si", 0.5231, 0.7042, 0.9225], ["Si", 0.0765, 0.688, 0.7039], ["Ge", 0.4415, 0.9289, 0.8822], ["O", 0.7561, 0.5584, 0.5327], ["O", 0.5438, 0.6966, 0.9709], ["O", 0.9745, 0.8806, 0.6338], ["Si", 0.0872, 0.4875, 0.7647], ["O", 0.4993, 0.2244, 0.9491], ["O", 0.4966, 0.133, 0.635], ["O", 0.5929, 0.7056, 0.7562], ["O", 0.5734, 0.291, 0.7466], ["O", 0.3777, 0.3192, 0.5929], ["O", 0.0254, 0.232, 0.9531], ["O", 0.2157, 0.4904, 0.9431], ["Si", 0.383, 0.1072, 0.6673], ["O", 0.4348, 0.8713, 0.8306], ["O", 0.3452, 0.8052, 0.7526], ["O", 0.1244, 0.1175, 0.8875], ["Ge", 0.8176, 0.396, 0.7843], ["O", 0.4465, 0.1372, 0.7966], ["Ge", 0.0193, 0.171, 0.5521], ["O", 0.0406, 0.6204, 0.7469], ["O", 0.3868, 0.4229, 0.8441], ["O", 0.4125, 0.8015, 0.9132], ["Ge", 0.6446, 0.6136, 0.4981], ["Si", 0.6839, 0.2706, 0.7147], ["O", 0.8045, 0.3262, 0.7362], ["O", 0.1454, 0.3743, 0.6149], ["O", 0.9769, 0.7428, 0.9563], ["O", 0.1805, 0.8438, 0.8911], ["O", 0.087, 0.3119, 0.5399], ["O", 0.4959, 0.5677, 0.9036], ["O", 0.4756, 0.9037, 0.5217], ["O", 0.3434, 0.0564, 0.8751], ["O", 0.6433, 0.2899, 0.5906], ["Si", 0.7274, 0.3503, 0.6269], ["Si", 0.5992, 0.1314, 0.9289], ["O", 0.7722, 0.3891, 0.9014], ["O", 0.462, 0.7343, 0.6819], ["O", 0.5528, 0.9989, 0.9123], ["Si", 0.1009, 0.4925, 0.9123], ["O", 0.2087, 0.6367, 0.688], ["O", 0.9163, 0.7271, 0.4642], ["O", 0.6028, 0.9267, 0.6729], ["O", 0.3727, 0.3748, 0.438], ["O", 0.8228, 0.9151, 0.7034], ["Ge", 0.473, 0.6542, 0.5995], ["O", 0.2686, 0.1906, 0.6512], ["Ge", 0.7992, 0.1428, 0.4971], ["O", 0.9602, 0.4871, 0.5732], ["O", 0.8557, 0.9167, 0.4317], ["O", 0.3606, 0.3857, 0.9885], ["Si", 0.2716, 0.5069, 0.7029], ["O", 0.7447, 0.5466, 0.96], ["Si", 0.1767, 0.6749, 0.5549], ["Si", 0.2783, 0.327, 0.6309], ["Ge", 0.1463, 0.9838, 0.9161], ["Ge", 0.3094, 0.1127, 0.8258], ["Ge", 0.918, 0.141, 0.6377], ["O", 0.4991, 0.0577, 0.4621], ["O", 0.3158, 0.7374, 0.5553], ["O", 0.8646, 0.2915, 0.6325], ["Ge", 0.9739, 0.9304, 0.6858], ["O", 0.6982, 0.1247, 0.7076], ["O", 0.1414, 0.6194, 0.9979], ["O", 0.0908, 0.0004, 0.4427], ["O", 0.686, 0.7349, 0.4666], ["O", 0.9432, 0.1572, 0.4711], ["O", 0.7634, 0.3041, 0.8239], ["Ge", 0.4483, 0.6971, 0.7341], ["O", 0.7321, 0.7468, 0.8235], ["O", 0.2281, 0.2493, 0.8268], ["O", 0.7439, 0.5364, 0.783], ["O", 0.1559, 0.7492, 0.438], ["O", 0.1887, 0.217, 0.4588], ["O", 0.3655, 0.9587, 0.6637], ["O", 0.9684, 0.5009, 0.9346], ["Ge", 0.5021, 0.2158, 0.5889], ["Si", 0.4201, 0.7684, 0.5196], ["Si", 0.0548, 0.6827, 0.4684], ["O", 0.1081, 0.7162, 0.5964], ["O", 0.9756, 0.4149, 0.7855], ["O", 0.0562, 0.5364, 0.4576], ["Si", 0.7632, 0.742, 0.8726], ["O", 0.8607, 0.3638, 0.9929], ["O", 0.1946, 0.5273, 0.5554], ["Si", 0.1917, 0.7167, 0.8639], ["O", 0.7466, 0.4917, 0.6117], ["O", 0.3809, 0.8649, 0.9948], ["O", 0.6932, 0.0255, 0.5098], ["O", 0.2469, 0.0177, 0.9557], ["Si", 0.8274, 0.5126, 0.9203], ["O", 0.231, 0.0034, 0.7964], ["O", 0.3507, 0.334, 0.7662], ["O", 0.7153, 0.2349, 0.4634], ["O", 0.54, 0.5935, 0.8244], ["O", 0.6371, 0.7622, 0.8973], ["O", 0.0014, 0.9741, 0.9386], ["O", 0.532, 0.6749, 0.5348], ["O", 0.7964, 0.8912, 0.9689], ["O", 0.1069, 0.0737, 0.5209], ["Si", 0.7246, 0.0047, 0.6801], ["O", 0.8164, 0.6078, 0.8824], ["Si", 0.83, 0.5579, 0.5765], ["O", 0.1926, 0.485, 0.8003], ["Si", 0.4365, 0.5567, 0.858], ["O", 0.0761, 0.8367, 0.7122], ["Si", 0.9805, 0.7372, 0.6216], ["O", 0.3856, 0.5495, 0.7323], ["O", 0.3672, 0.7176, 0.4771], ["O", 0.1594, 0.4304, 0.7244], ["Si", 0.4791, 0.8625, 0.6574], ["O", 0.996, 0.0906, 0.6827], ["O", 0.561, 0.5086, 0.4682], ["O", 0.6583, 0.3415, 0.6711], ["Ge", 0.2972, 0.8574, 0.8006], ["Si", 0.0378, 0.2303, 0.903], ["O", 0.1036, 0.6092, 0.8803], ["Si", 0.7779, 0.2705, 0.8728], ["O", 0.6901, 0.1036, 0.9674], ["Si", 0.9071, 0.8611, 0.9377], ["O", 0.3531, 0.8943, 0.4258], ["O", 0.8606, 0.8411, 0.8903], ["O", 0.4954, 0.1349, 0.5426], ["O", 0.6651, 0.1869, 0.8881], ["Si", 0.2893, 0.3753, 0.81], ["O", 0.0941, 0.3614, 0.8876], ["O", 0.9825, 0.6619, 0.6653], ["Si", 0.6532, 0.6452, 0.7976], ["Si", 0.0954, 0.4261, 0.571], ["O", 0.7821, 0.0525, 0.6362]]}, "definitions": "The barrier for holes is the channel's valence edge less the insulator's, and that for electrons is the insulator's conduction edge less the channel's. By our own rule, the glass's valence edge passes over one filled level for every 20 anions, which in oxides usually puts it 0.2 to 0.7 eV under the highest, and with nitrogen can put it further. Its conduction edge passes over up to as many empty levels that are spread over fewer than ten atoms.", "run_times": ["r²SCAN and HSE06 on the channel's crystal in our DFT code (8 atoms): 26 s on 16 vCPUs (Intel Xeon).", "melt, quench and vibrations of the glass with PET-MAD, 6 runs (120 atoms): 1,180 to 2,224 s each on 4 vCPUs (AMD EPYC, Intel Xeon).", "r²SCAN relaxation of the glass in our DFT code, 6 runs (120 atoms): 95 to 246 s each on 16 vCPUs (AMD EPYC, Intel Xeon).", "levels of the glass in our DFT code, once with HSE06 and twice with dielectric-dependent PBE0, 6 runs (120 atoms): 286 to 622 s each on 16 vCPUs (AMD EPYC).", "melt and quench of the insulator on the channel with PET-MAD, 10 runs (233 atoms): 927 to 1,444 s each on 16 vCPUs (AMD EPYC).", "r²SCAN relaxation of the stack in our DFT code, 10 runs (233 atoms): 106 to 284 s each on 16 vCPUs (AMD EPYC, Intel Xeon)."]}